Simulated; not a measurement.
{"property": "segregation of a dopant, solute or vacancy to a planar fault", "host": "Rh", "host_structure": "fcc", "fault": "intrinsic stacking fault on (1 1 1)", "guest": "Y on a site of Rh", "series": ["Guests on sites of Rh at the intrinsic stacking fault on (1 1 1) in fcc Rh"], "definition": "A segregation energy is that of the cell with the guest at a site, less that with it at the reference, 12.1 Å from the fault's middle. A negative one means that the fault binds the guest.", "method": "r²SCAN, with plane waves and PAW, in a fixed periodic cell of 132 sites, in which the faults lie 24 Å apart and the guest 9.3 Å from its images. The learned potential PET-MAD, which knows no charge, relaxed 15 starts, with the guest or its neighbours pushed off each site. r²SCAN relaxed every atom, from each ideal site, keeping each start's symmetry. The plane waves faded out smoothly about a cutoff of 450 eV, with Gaussian smearing of 0.2 eV, and energies are taken to zero width. It was relaxed on 4×4×1 k-points, and its energy is on 7×7×2. The DFT code's search for lower electronic states ran on each final structure, on the coarser mesh, and included magnetic ones. PBEsol and RPBE repeated the main sites as single points on r²SCAN's structures, at 360 and 360 eV. The structures were scaled by 0.995 for PBEsol and 1.014 for RPBE, which brings the pure host to that functional's own volume. There is no spin–orbit coupling, and no vibration or temperature. Neighbours are listed out to 3.28 Å, or to 1.22 times the nearest one's distance if that is more.", "known_errors": "No segregation energy has been checked directly. The changes that they imply in an intrinsic fault's energy missed their check against four measured alloys of Cu and Ag, with 5 to 10% of solute: all fell, as measured, but the median error was 75% (8 mJ/m²), and the three of Cu fell too far. Wider or longer cells, or denser k-meshes, moved the energies of ten substitutional solutes in nonmagnetic elemental metals by 0.005 eV (5%) on average, and at most by 0.02. Larger cells weren't tried in compounds. A search with three times the starts and no symmetry changed one of 13 cases drawn at random, none of them an interstitial, by over 0.01 eV. That was Ni in TiN, by 0.06, which can leave its site in several directions. A metal's expansion is an estimate, corrected by the finer mesh's stress and a guessed stiffness, and can differ by 0.05 Å from its relaxed structure's.", "segregation_energy_on_the_site_nearest_the_fault's_middle_eV": {"r2SCAN": -0.252, "PBEsol": -0.228, "RPBE": -0.207}, "agreement": "The methods agree on the sign. They span 0.045, or 20% of their mean size.", "sites": [{"height_ang": -1.11, "segregation_energy_eV": {"r2SCAN": -0.252, "PBEsol": -0.228, "RPBE": -0.207}, "r2SCAN": {"without_the_guest": {"stacking": "hexagonal", "neighbours_ang": "9 Rh at 2.687, 3 Rh at 2.702", "bader_charge_e": -0.01}, "neighbours_ang": "9 Rh at 2.752, 3 Rh at 2.783", "move_off_the_site_ang": 0.05, "bader_charge_e": 1.58, "segregation_on_the_coarser_mesh_eV": -0.338}}, {"height_ang": -3.3, "segregation_energy_eV": {"r2SCAN": -0.139, "PBEsol": -0.117, "RPBE": -0.109}, "r2SCAN": {"without_the_guest": {"stacking": "cubic", "neighbours_ang": "6 Rh at 2.684, 6 Rh at 2.688", "bader_charge_e": 0.01}, "neighbours_ang": "6 Rh at 2.743, 3 Rh at 2.755, 3 Rh at 2.786", "move_off_the_site_ang": 0.03, "bader_charge_e": 1.58, "segregation_on_the_coarser_mesh_eV": -0.191}}, {"height_ang": -5.49, "segregation_energy_eV": {"r2SCAN": 0.048}, "r2SCAN": {"without_the_guest": {"stacking": "cubic", "neighbours_ang": "3 Rh at 2.683, 9 Rh at 2.688", "bader_charge_e": 0.0}, "neighbours_ang": "6 Rh at 2.745, 6 Rh at 2.767", "move_off_the_site_ang": 0.01, "bader_charge_e": 1.58, "segregation_on_the_coarser_mesh_eV": 0.008}}, {"height_ang": -9.88, "segregation_energy_eV": {"r2SCAN": 0.002}, "r2SCAN": {"without_the_guest": {"stacking": "cubic", "neighbours_ang": "12 Rh at 2.688", "bader_charge_e": 0.0}, "neighbours_ang": "6 Rh at 2.744, 6 Rh at 2.767", "move_off_the_site_ang": 0.0, "bader_charge_e": 1.58, "segregation_on_the_coarser_mesh_eV": -0.019}}, {"height_ang": 12.07, "role": "the reference", "stands_at_eV": 0.0, "r2SCAN": {"without_the_guest": {"stacking": "cubic", "neighbours_ang": "12 Rh at 2.688", "bader_charge_e": 0.0}, "neighbours_ang": "6 Rh at 2.745, 6 Rh at 2.766", "move_off_the_site_ang": 0.0, "bader_charge_e": 1.58}}], "change_in_the_fault's_energy_for_each_percent_of_those_sites_mJ_per_m2": {"about": "It's an estimate for dilute guests spread at random, with no segregation. One part sums the energies on the 6 atomic planes of Rh nearest the fault, and is uncertain by about 0.8, from the reference alone. The other is from the fault's own stress, as each per cent changes the lattice by +0.228%, taken as alike along all axes.", "r2SCAN": -21.1, "its_parts": {"from_the_sites": -17.5, "from_the_lattice": -3.5}}, "relaxation_volume_at_the_reference_from_the_cell's_pressure_r2SCAN_ang3": 9.4, "clean_fault_r2SCAN": {"energy_mJ_per_m2": 248, "expansion_along_the_normal_ang": 0.0, "volume_for_each_site_ang3": 13.73}, "perfect_crystal_r2SCAN": {"space_group": "Fm-3m (225)", "unstrained_cell_to_which_the_indices_refer": {"a_ang": 3.801, "b_ang": 3.801, "c_ang": 3.801, "alpha": 90.0, "beta": 90.0, "gamma": 90.0}, "bulk_modulus_at_fixed_shape_and_sites_GPa": 281}, "structures_r2SCAN": {"about": "The atoms are those nearest the guest, in Å from it, with z along the fault's normal.", "cell_ang": [[8.063, -4.655, 0.0], [0.0, 9.311, 0.0], [0.0, 0.0, 24.144]], "at_a_height_of_-1.11_ang": ["Y 0.000 0.000 0.000", "Rh 1.405 0.811 2.221", "Rh 0.000 -1.623 2.221", "Rh -1.405 0.811 2.221", "Rh 1.376 2.383 -0.049", "Rh 2.752 0.001 -0.049", "Rh -1.375 -2.383 -0.049", "Rh 1.375 -2.383 -0.049", "Rh -2.752 0.001 -0.049", "Rh -1.376 2.383 -0.049", "Rh 1.372 0.792 -2.288", "Rh 0.000 -1.584 -2.288", "Rh -1.372 0.792 -2.288", "Rh -2.673 -1.543 2.165", "Rh 2.673 -1.543 2.165", "Rh 0.000 3.087 2.165", "Rh -2.673 -1.543 -2.238", "Rh 2.673 -1.543 -2.238", "Rh 0.000 3.086 -2.238", "Rh 0.000 0.000 4.356", "Rh 4.031 2.327 -0.048", "Rh 0.000 -4.655 -0.048", "Rh -4.031 2.327 -0.048", "Rh 1.351 -3.887 2.178", "Rh -2.691 3.114 2.178", "Rh 1.342 -3.885 -2.255", "Rh -2.694 3.105 -2.255", "Rh -1.345 -0.776 -4.444", "Rh 0.000 1.553 -4.444", "Rh 1.345 -0.776 -4.444"], "at_the_reference": ["Y 0.000 0.000 0.000", "Rh 1.372 2.377 0.000", "Rh 2.745 0.000 0.000", "Rh -1.372 -2.377 0.000", "Rh 1.372 -2.377 0.000", "Rh -2.745 0.000 0.000", "Rh -1.372 2.377 0.000", "Rh 1.377 0.795 -2.263", "Rh -1.377 -0.795 2.263", "Rh 1.377 -0.795 2.263", "Rh 0.000 -1.591 -2.263", "Rh 0.000 1.591 2.263", "Rh -1.377 0.795 -2.263", "Rh 2.674 1.544 2.192", "Rh -2.674 -1.544 -2.192", "Rh 0.000 -3.088 2.192", "Rh 2.674 -1.544 -2.192", "Rh -2.674 1.544 2.192", "Rh 0.000 3.088 -2.192", "Rh 4.032 2.328 0.000", "Rh 0.000 4.655 0.000", "Rh 4.032 -2.328 0.000", "Rh 2.694 -3.106 2.208", "Rh 1.343 -3.886 -2.208", "Rh -1.343 3.886 2.208", "Rh -2.694 3.106 -2.208", "Rh 1.345 0.777 4.410", "Rh -1.345 -0.777 -4.410", "Rh 0.000 -1.554 4.410", "Rh 1.345 -0.777 -4.410"]}, "run_times": ["r²SCAN relaxation of the perfect crystal, in the DFT code (1 atoms): 13 s on 8 vCPUs (AMD EPYC).", "r²SCAN relaxation of a fault, with single points of it and of the perfect crystal, in the DFT code (11 atoms): 267 s on 16 vCPUs (AMD EPYC).", "a search of a guest's sites and forms on the learned potential PET-MAD (132 atoms): 76 s on 16 vCPUs (AMD EPYC).", "r²SCAN runs of the wide cell without a guest, in the DFT code, 2 runs (132 atoms): 104 to 260 s each on 16 vCPUs (AMD EPYC).", "r²SCAN relaxation and single point of a guest at one site, in the DFT code, 5 runs (132 atoms): 1,146 to 2,360 s each on 16 vCPUs (AMD EPYC).", "PBEsol search for the perfect crystal's volume, in the DFT code (1 atoms): 7 s on 8 vCPUs (AMD EPYC).", "PBEsol single points on r²SCAN's structures, in the DFT code, 3 runs (132 atoms): 339 to 939 s each on 16 vCPUs (AMD EPYC).", "RPBE search for the perfect crystal's volume, in the DFT code (1 atoms): 8 s on 8 vCPUs (AMD EPYC).", "RPBE single points on r²SCAN's structures, in the DFT code, 3 runs (132 atoms): 496 to 939 s each on 16 vCPUs (AMD EPYC)."]}